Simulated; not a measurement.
{"formula": "CuIn3Sb2Te2", "space_group": "P-4m2", "property": "band gap", "method": {"name": "HSE06, without phonons or spin–orbit coupling, but for the values that name the coupling", "program": "dft", "known_error": "In our tests on 80 compounds of Cu or Ag, HSE06 missed the measured gap by 0.35 eV on average, and was usually too narrow."}, "notes": ["The change that spin–orbit coupling makes to the gap is from HSE06 made self-consistent with it."], "caution": "Some of these results are doubtful; see the notes after them.", "structure": {"cell": {"a": 4.519, "c": 12.635}, "sites": [["Cu", "1a", 0, 0, 0], ["In", "1d", 0, 0, 0.5], ["In", "2f", 0.5, 0.5, 0.2373], ["Sb", "2g", 0, 0.5, 0.3683], ["Te", "2g", 0, 0.5, 0.8983]], "relaxed_in": "r²SCAN+rVV10", "starting_structure": "a calculated one, made by putting other elements into a structure from the Materials Project or the Crystallography Open Database and relaxing it with the learned potential PET-OMat"}, "values": {"band_gap_eV": 0.56, "gap_type": "direct", "valence_top_at": "Γ", "conduction_bottom_at": "Γ", "least_direct_gap_eV": 0.56, "band_gap_with_spin_orbit_eV": 0.31, "least_direct_gap_with_spin_orbit_eV": 0.31}, "ground_state": {"method": "r²SCAN+rVV10", "program": "dft", "energy_above_hull_meV_per_atom": 13, "band_gap_eV": 0.13, "band_gap_with_spin_orbit_eV": 0.0, "magnetic_order": "none"}, "notes_on_the_results": {"notes": ["In so narrow a gap the coupling may have inverted the bands, which this calculation doesn't check."]}, "run_times": {"this_property": ["HSE06 single point with band energies, 4 runs (8 atoms): from 51 s (36 k-points, bands at 1 k-point) to 1.7 min (72 k-points, bands at 3 k-points) on 16 vCPUs, summing to 4.7 min.", "HSE06 single point, 2 runs (8 atoms): 40 s (36 k-points) and 46 s (72 k-points) on 16 vCPUs (AMD EPYC).", "HSE06+SOC single point with band energies, 4 runs (8 atoms, 36 k-points): from 3.2 min (bands at 3 k-points) to 4.5 min (bands at 1 k-point) on 32 vCPUs, summing to 16 min.", "Together these used 10 vCPU-hours."]}}